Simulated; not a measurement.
{"formula": "BaSrSnGe", "space_group": "Amm2", "property": "orbital make-up of the electronic states", "method": {"name": "r²SCAN, with Löwdin's projections of the states", "program": "our DFT code", "known_error": "In our tests on 61 crystals, our DFT code and VASP agreed within 0.05 eV on a centre and 1 point on a share nine times in ten, but another choice of orbitals often changes a share by 10 to 60% of itself, and typically moves a centre by 0.1 eV, or by 0.3 for an early metal's d and 0.7 for a metal's p."}, "notes": ["Our DFT code projects the states on free atoms' orbitals, made orthogonal by Löwdin's method, and our own script averages over energy, so counts and shares are approximate.", "A shell's centre is the mean energy of the middle 80% of its filled states, over all its element's atoms, and its marks are the means around their 10% and 90% points. Its count includes its share of the bonds, so a formally empty shell has one too.", "Energies are from the Fermi level, and states are counted down to −17 eV. A shell may have gaps between its marks, so its centre is a mean and needn't be a level. Weight in a distant band can pull a mark far out, and the centre too.", "Densities of states are of both spins, and are converged to about 5%, except beside narrow peaks and in dips. Those at the Fermi level are averaged over about 0.1 eV, so beside a steep edge they take in its tail.", "The rest of the states lies in shells that aren't named, such as most elements' outer s, or in no orbital, as between the atoms. Most metals' empty p shells aren't projected on, so their neighbours' counts and shares take in part of that weight.", "The empty d shells of Ba and Sr are projected on for the shares, and not for the counts.", "The d shells of Ba and Sr are wide enough to take in part of the neighbours' states, so their weight at the Fermi level can be too high.", "These states are calculated without spin–orbit coupling, which would split Ba 5p and Sn 5p."], "structure": {"cell": {"a": 4.424, "b": 5.095, "c": 12.191}, "sites": [["Ba", "2a", 0, 0, 0], ["Sr", "2b", 0.5, 0, 0.2706], ["Sn", "2a", 0, 0, 0.7088], ["Ge", "2b", 0.5, 0, 0.5667]], "relaxed_in": "r²SCAN", "starting_structure": "a calculated one from the Alexandria database"}, "values": {"filled_shells": {"Ba 5p": {"electrons_per_atom": 6.0, "centre_eV": -14.1, "lower_mark_eV": -14.2, "upper_mark_eV": -13.8}, "Sn 5s": {"electrons_per_atom": 1.6, "centre_eV": -7.29, "lower_mark_eV": -9.5, "upper_mark_eV": -4.8}, "Sn 5p": {"electrons_per_atom": 3.5, "centre_eV": -2.08, "lower_mark_eV": -5.5, "upper_mark_eV": -0.9}, "Ge 4s": {"electrons_per_atom": 1.6, "centre_eV": -8.15, "lower_mark_eV": -9.5, "upper_mark_eV": -5.2}, "Ge 4p": {"electrons_per_atom": 3.6, "centre_eV": -2.01, "lower_mark_eV": -5.2, "upper_mark_eV": -0.8}}, "states_at_the_fermi_level_per_eV_per_atom": 0.29, "mean_states_per_eV_per_atom_in_ranges_from_the_fermi_level": {"−1.5 to 0 eV": 0.48, "−0.3 to 0 eV": 0.28, "0 to 0.3 eV": 0.36, "0 to 1.5 eV": 0.63}, "shares_at_the_fermi_level_percent": {"Ba 5d": 34, "Sr 4d": 22, "Ge 4p": 16, "Sn 5p": 14, "Ge 4s": 2, "Sn 5s": 2, "the rest": 9}, "states_at_the_fermi_level_per_eV_per_atom_of_its_element": {"Ba 5d": 0.4, "Sr 4d": 0.26, "Sn 5s": 0.018, "Sn 5p": 0.17, "Ge 4s": 0.025, "Ge 4p": 0.19}}, "ground_state": {"method": "r²SCAN", "program": "our DFT code", "energy_above_hull_meV_per_atom": 36, "magnetic_order": "none"}, "notes_on_the_results": {"notes": ["Within 1.5 eV of the Fermi level the density of states, per eV and atom and averaged over about 0.1 eV, is highest (1.15) at the lower end of that range. Within 1.5 eV of the Fermi level it is lowest (0.19) at −0.40 eV."]}, "run_times": {"this_property": ["Our DFT code, r²SCAN single point with density of states, 2 runs (4 atoms, 8×8×8 k-mesh, 2,940-point k-mesh for the density of states): 23 to 29 s each on 16 vCPUs (AMD EPYC).", "Of these, the runs added for the analysis of the shells (methods run: r²SCAN) used 7.7 vCPU-minutes.", "Of these, the runs added for the analysis of the Fermi level (methods run: r²SCAN) used 6.1 vCPU-minutes.", "A calculation may also rest on runs that weren't added for it."]}}